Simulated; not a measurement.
{"formula": "Sr3Sn2S7", "space_group": "Pbam", "property": "electric field gradients and quadrupole couplings", "method": {"name": "r²SCAN", "program": "dft", "known_error": "In our tests on 74 crystals, 83 quadrupole couplings of various elements lay typically 10% from the measured ones, and within 25% four times in five, though small ones can be far off."}, "notes": ["The gradients are for atoms at rest. Vzz is the tensor's principal value of largest size. A coupling is the size of eQVzz/h, for the isotope's tabulated quadrupole moment Q (Stone, IAEA, INDC(NDS)-0833, 2021). A site's number counts its element's sites in the structure's order.", "Spin–orbit coupling is left out, which can move the gradients at and beside Sn. In our tests it moved some heavy elements' by next to nothing, and Bi's in Bi₂Se₃ by over half."], "structure": {"cell": {"a": 11.525, "b": 12.855, "c": 4.008}, "sites": [["Sr", "2a", 0, 0, 0], ["Sr", "4g", 0.1151, 0.3482, 0], ["Sn", "4h", 0.2166, 0.6034, 0.5], ["S", "2d", 0, 0.5, 0.5], ["S", "4g", 0.1485, 0.7007, 0], ["S", "4h", 0.0843, 0.1752, 0.5], ["S", "4h", 0.2041, 0.9309, 0.5]], "relaxed_in": "r²SCAN", "starting_structure": "a calculated one from the Materials Project"}, "values": {"sites": {"Sr1": {"Vzz_1e21_V_per_m2": 2.17, "asymmetry": 0.4, "isotope": "87Sr", "quadrupole_coupling_size_MHz": 16.0, "highest_NQR_line_MHz": 2.63}, "Sr2": {"Vzz_1e21_V_per_m2": -1.35, "asymmetry": 0.45, "isotope": "87Sr", "quadrupole_coupling_size_MHz": 9.96, "highest_NQR_line_MHz": 1.63}, "Sn": {"Vzz_1e21_V_per_m2": -7.02, "asymmetry": 0.79}, "S1": {"Vzz_1e21_V_per_m2": 11.3, "asymmetry": 0.07, "Vzz_axis": "towards a neighbouring Sn", "isotope": "33S", "quadrupole_coupling_size_MHz": 18.9, "highest_NQR_line_MHz": 9.46}, "S2": {"Vzz_1e21_V_per_m2": -15.3, "asymmetry": 0.53, "Vzz_axis": "at 87° to its shortest bond (to Sn)", "isotope": "33S", "quadrupole_coupling_size_MHz": 25.7, "highest_NQR_line_MHz": 13.5}, "S3": {"Vzz_1e21_V_per_m2": 10.8, "asymmetry": 0.01, "Vzz_axis": "towards a neighbouring Sn", "isotope": "33S", "quadrupole_coupling_size_MHz": 18.1, "highest_NQR_line_MHz": 9.03}, "S4": {"Vzz_1e21_V_per_m2": 14.7, "asymmetry": 0.26, "Vzz_axis": "towards a neighbouring Sn", "isotope": "33S", "quadrupole_coupling_size_MHz": 24.6, "highest_NQR_line_MHz": 12.4}}}, "ground_state": {"method": "r²SCAN", "program": "dft", "energy_above_hull_meV_per_atom": 19, "magnetic_order": "none"}, "notes_on_the_results": {"notes": ["By Löwdin's projections, S1's p orbital along the axis of Vzz holds 1.43 electrons, and the two across it 1.70 each on average; S2's p orbital along the axis of Vzz holds 1.77 electrons, and the two across it 1.41 each on average; S4's p orbital along the axis of Vzz holds 1.31 electrons, and the two across it 1.69 each on average. These counts move charge from anions to cations, so they compare only between sites with like neighbours, and to about 0.03 electron. In our tests such counts followed large changes of a gradient, but not always those of about 10%.", "The remaining notes are on the crystal's structure and ground state.", "At its size, the gap in r²SCAN is typically 20 to 40% too narrow, by our tests, and can be under half the real one."]}, "run_times": {"this_property": ["r²SCAN single point with electric field gradients (24 atoms, 84 k-points): 10 s on 16 vCPUs (AMD EPYC).", "r²SCAN single point (24 atoms, 84 k-points): 16 s on 16 vCPUs (AMD EPYC).", "Together these used 6.9 vCPU-minutes."]}}